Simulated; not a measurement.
{"material": "monolayer PdSe₂ on Os(0001)", "family": "contacts to monolayer semiconductors", "design": {"channel": "PdSe2", "contact": "Os", "face": null}, "system": "monolayer PdSe₂ on Os(0001)", "channel": "PdSe₂", "contact": "Os", "contact_structure": "hcp", "contact_face": "(0001)", "method": "One unstrained sheet on a slab of the contact, relaxed in r²SCAN+rVV10 by our DFT code, with 0.1 eV of Gaussian smearing, from a structure that the learned potential PET-MAD had chosen and relaxed. The free sheet's HSE06 band edges, with spin–orbit shifts from r²SCAN in VASP, are placed by the electrostatic potential at the sheet's innermost atoms. The values are the cells' weighted mean.", "check_against_measurements": {"summary": "Against published spectra of 18 monolayers on clean conductors (such as those of Bruix et al.), hole barriers were 0.20 eV off (root mean square, and 0.64 at worst), and the change from one channel to another 0.13 eV off, while three monolayer transistors' electron barriers (Xing et al. and Liu et al.) were 0.16 to 0.63 eV under the calculated ones. The change from one contact to another is much less sure: in those spectra it was 0.23 eV off, no better than predicting no change (0.20), and in devices, mostly of thicker flakes that were calculated as one sheet, it was 0.34 eV off against 0.42, a gain that rests on one laboratory's series, with only 5 of 14 large calculated changes measured at half their size or more. One more measured contact gave no result, as its relaxation didn't settle. A later comparison, with one spectrum each of MoSSe, WSSe, PtTe₂, phosphorene, arsenene and PbI₂ (such as that of Sakano et al.), was worse: their hole barriers were 0.38 eV off (0.73 for phosphorene), and a change of channel 0.41 eV, against 0.73 for predicting none. Beyond those, only the dichalcogenides of Mo and W, PtSe₂, InSe and GaSe were compared. The other properties, the metallic compounds and most of the other contacts weren't.", "properties": {"electron barrier": {"bar": "missed, with an error of 0.23 eV in a change of contact in spectra, against 0.20 for predicting no change, though it met the bar in devices and, over all the spectra, for a change of channel", "least_change_taken_as_resolved": "0.45 eV"}, "hole barrier": {"bar": "missed, with an error of 0.23 eV in a change of contact in spectra, against 0.20 for predicting no change, though it met the bar in devices and, over all the spectra, for a change of channel", "least_change_taken_as_resolved": "0.45 eV"}}, "failed": {"a barrier's change between two contacts, against spectra": "an error in a change of 0.23 eV, against a bar of 0.40 and 0.20 for predicting no change, though it beat that against devices"}}, "limits": "This is an ideal, clean and static contact to an undoped sheet, unlike a metal that is evaporated straight onto one. The free sheet's edges are moved rigidly, which leaves out the contact's screening of the gap and the mixing of their states. Barriers read from transistors can be far lower. Only pure Fe, Co and Ni have spin, and no charge density wave is looked for, though a contact's free top layer can relax into one. The sheet can shift one thin slab's work function by up to about 0.3 eV.", "caution": "Some of these results are doubtful; see the notes after them.", "definitions": "The electron barrier is the sheet's conduction edge less the Fermi level, and the hole barrier the Fermi level less its valence edge. The spacing is between the two facing planes of atoms. The work of separation parts the two without letting either relax.", "free_sheet": {"structure": "pentagonal", "lattice_A": [5.642, 5.847], "ionisation_energy_eV": 5.971, "electron_affinity_eV": 3.726}, "values": {"electron_barrier_eV": 1.065, "hole_barrier_eV": 1.18, "work_function_of_slab_underside_eV": 5.418, "vacuum_level_change_on_adding_sheet_eV": -0.172, "rigid_work_of_separation_J_per_m2": 3.492, "spacing_between_outer_planes_A": 2.166}, "cells": [{"contact_thickness": "5 planes", "contact_strains": [0.0374, -0.0156], "area_A2": 98.95, "weight": 0.5, "values": {"electron_barrier_eV": 1.074, "hole_barrier_eV": 1.171, "work_function_of_slab_underside_eV": 5.395, "vacuum_level_change_on_adding_sheet_eV": -0.122, "rigid_work_of_separation_J_per_m2": 3.557, "spacing_between_outer_planes_A": 2.152}, "largest_force_eV_per_A": 0.018, "structure_from_learned_potential": {"cell_A": [[5.642, 5.847, 0.0], [-11.283, 5.847, 0.0], [0.0, 0.0, 26.847]], "symbols": ["Se", "Se", "Pd", "Pd", "Se", "Se", "Se", "Se", "Pd", "Pd", "Se", "Se", "Se", "Se", "Pd", "Pd", "Se", "Se", "Os", "Os", "Os", "Os", "Os", "Os", "Os", "Os", "Os", "Os", "Os", "Os", "Os", "Os", "Os", "Os", "Os", "Os", "Os", "Os", "Os", "Os", "Os", "Os", "Os", "Os", "Os", "Os", "Os", "Os", "Os", "Os", "Os", "Os", "Os", "Os", "Os", "Os", "Os", "Os", "Os", "Os", "Os", "Os", "Os", "Os", "Os", "Os", "Os", "Os", "Os", "Os", "Os", "Os", "Os", "Os", "Os", "Os", "Os", "Os", "Os", "Os", "Os", "Os", "Os", "Os", "Os", "Os", "Os", "Os", "Os", "Os", "Os", "Os", "Os"], "positions_A": [[-5.985, 13.681, 19.793], [-5.572, 16.092, 19.847], [-4.799, 14.776, 17.809], [-1.479, 17.654, 18.092], [-4.067, 18.089, 17.518], [-2.442, 15.398, 17.903], [-1.002, 7.896, 19.463], [0.441, 10.776, 19.165], [0.727, 8.745, 17.834], [4.02, 11.541, 18.607], [1.806, 12.316, 17.925], [3.584, 9.466, 17.452], [-1.274, 13.586, 19.074], [0.054, 16.515, 19.669], [0.887, 14.49, 18.534], [4.11, 17.301, 17.819], [1.533, 17.971, 17.392], [3.163, 15.021, 17.84], [-0.063, -0.009, 15.542], [1.865, 1.972, 15.519], [-0.785, 2.722, 15.53], [-3.49, 3.491, 15.524], [-6.027, 4.292, 15.514], [-8.66, 5.055, 15.538], [3.748, 3.855, 15.528], [1.107, 4.717, 15.564], [-1.538, 5.44, 15.547], [-4.16, 6.248, 15.521], [-6.776, 7.023, 15.492], [3.003, 6.604, 15.514], [0.345, 7.384, 15.507], [-2.276, 8.22, 15.525], [-4.928, 8.942, 15.518], [-1.128, 1.169, 13.423], [0.752, 3.118, 13.423], [-1.88, 3.898, 13.423], [-4.513, 4.677, 13.423], [-7.146, 5.457, 13.423], [-9.779, 6.236, 13.423], [2.633, 5.067, 13.423], [0.0, 5.847, 13.423], [-2.633, 6.626, 13.423], [-5.265, 7.406, 13.423], [-7.898, 8.185, 13.423], [-3.761, 1.949, 13.423], [-0.752, 8.575, 13.423], [-3.385, 9.354, 13.423], [-6.018, 10.134, 13.423], [0.0, 0.0, 11.252], [1.88, 1.949, 11.252], [-0.752, 2.728, 11.252], [-3.385, 3.508, 11.252], [-6.018, 4.288, 11.252], [-8.65, 5.067, 11.252], [3.761, 3.898, 11.252], [1.128, 4.677, 11.252], [-1.504, 5.457, 11.252], [-4.137, 6.236, 11.252], [-6.77, 7.016, 11.252], [3.009, 6.626, 11.252], [0.376, 7.406, 11.252], [-2.257, 8.185, 11.252], [-4.889, 8.965, 11.252], [-1.128, 1.169, 9.077], [0.752, 3.118, 9.077], [-1.88, 3.898, 9.077], [-4.513, 4.677, 9.077], [-7.146, 5.457, 9.077], [-9.779, 6.236, 9.077], [2.633, 5.067, 9.077], [0.0, 5.847, 9.077], [-2.633, 6.626, 9.077], [-5.265, 7.406, 9.077], [-7.898, 8.185, 9.077], [-3.761, 1.949, 9.077], [-0.752, 8.575, 9.077], [-3.385, 9.354, 9.077], [-6.018, 10.134, 9.077], [0.0, 0.0, 7.0], [1.88, 1.949, 7.0], [-0.752, 2.728, 7.0], [-3.385, 3.508, 7.0], [-6.018, 4.288, 7.0], [-8.65, 5.067, 7.0], [3.761, 3.898, 7.0], [1.128, 4.677, 7.0], [-1.504, 5.457, 7.0], [-4.137, 6.236, 7.0], [-6.77, 7.016, 7.0], [3.009, 6.626, 7.0], [0.376, 7.406, 7.0], [-2.257, 8.185, 7.0], [-4.889, 8.965, 7.0]]}, "structure_after_dft": {"cell_A": [[5.642, 5.847, 0.0], [-11.283, 5.847, 0.0], [0.0, 0.0, 26.847]], "symbols": ["Se", "Se", "Pd", "Pd", "Se", "Se", "Se", "Se", "Pd", "Pd", "Se", "Se", "Se", "Se", "Pd", "Pd", "Se", "Se", "Os", "Os", "Os", "Os", "Os", "Os", "Os", "Os", "Os", "Os", "Os", "Os", "Os", "Os", "Os", "Os", "Os", "Os", "Os", "Os", "Os", "Os", "Os", "Os", "Os", "Os", "Os", "Os", "Os", "Os", "Os", "Os", "Os", "Os", "Os", "Os", "Os", "Os", "Os", "Os", "Os", "Os", "Os", "Os", "Os", "Os", "Os", "Os", "Os", "Os", "Os", "Os", "Os", "Os", "Os", "Os", "Os", "Os", "Os", "Os", "Os", "Os", "Os", "Os", "Os", "Os", "Os", "Os", "Os", "Os", "Os", "Os", "Os", "Os", "Os"], "positions_A": [[-5.964, 13.737, 19.83], [-5.557, 16.118, 19.85], [-4.865, 14.792, 17.78], [-1.44, 17.66, 17.991], [-4.071, 18.055, 17.499], [-2.441, 15.392, 17.884], [-0.946, 7.827, 19.473], [0.563, 10.703, 19.242], [0.706, 8.734, 17.823], [4.107, 11.537, 18.428], [1.844, 12.318, 17.908], [3.528, 9.335, 17.538], [-1.246, 13.529, 18.988], [0.071, 16.55, 19.605], [0.894, 14.538, 18.442], [4.34, 17.266, 17.739], [1.442, 17.987, 17.371], [3.144, 15.105, 17.693], [-0.084, -0.007, 15.508], [1.843, 1.988, 15.49], [-0.81, 2.755, 15.503], [-3.468, 3.506, 15.5], [-6.011, 4.278, 15.469], [-8.634, 5.057, 15.572], [3.754, 3.846, 15.505], [1.103, 4.723, 15.53], [-1.54, 5.451, 15.502], [-4.172, 6.26, 15.485], [-6.773, 7.026, 15.465], [3.004, 6.592, 15.482], [0.344, 7.412, 15.472], [-2.275, 8.202, 15.478], [-4.934, 8.937, 15.486], [-1.128, 1.169, 13.417], [0.752, 3.118, 13.417], [-1.88, 3.898, 13.417], [-4.513, 4.677, 13.417], [-7.146, 5.457, 13.417], [-9.779, 6.236, 13.417], [2.633, 5.067, 13.417], [0.0, 5.847, 13.417], [-2.633, 6.626, 13.417], [-5.265, 7.406, 13.417], [-7.898, 8.185, 13.417], [-3.761, 1.949, 13.417], [-0.752, 8.575, 13.417], [-3.385, 9.354, 13.417], [-6.018, 10.134, 13.417], [0.0, 0.0, 11.261], [1.88, 1.949, 11.261], [-0.752, 2.728, 11.261], [-3.385, 3.508, 11.261], [-6.018, 4.288, 11.261], [-8.65, 5.067, 11.261], [3.761, 3.898, 11.261], [1.128, 4.677, 11.261], [-1.504, 5.457, 11.261], [-4.137, 6.236, 11.261], [-6.77, 7.016, 11.261], [3.009, 6.626, 11.261], [0.376, 7.406, 11.261], [-2.257, 8.185, 11.261], [-4.889, 8.965, 11.261], [-1.128, 1.169, 9.101], [0.752, 3.118, 9.101], [-1.88, 3.898, 9.101], [-4.513, 4.677, 9.101], [-7.146, 5.457, 9.101], [-9.779, 6.236, 9.101], [2.633, 5.067, 9.101], [0.0, 5.847, 9.101], [-2.633, 6.626, 9.101], [-5.265, 7.406, 9.101], [-7.898, 8.185, 9.101], [-3.761, 1.949, 9.101], [-0.752, 8.575, 9.101], [-3.385, 9.354, 9.101], [-6.018, 10.134, 9.101], [0.0, 0.0, 7.043], [1.88, 1.949, 7.043], [-0.752, 2.728, 7.043], [-3.385, 3.508, 7.043], [-6.018, 4.288, 7.043], [-8.65, 5.067, 7.043], [3.761, 3.898, 7.043], [1.128, 4.677, 7.043], [-1.504, 5.457, 7.043], [-4.137, 6.236, 7.043], [-6.77, 7.016, 7.043], [3.009, 6.626, 7.043], [0.376, 7.406, 7.043], [-2.257, 8.185, 7.043], [-4.889, 8.965, 7.043]]}}, {"contact_thickness": "6 planes", "contact_strains": [0.0374, -0.0156], "area_A2": 98.95, "weight": 0.5, "values": {"electron_barrier_eV": 1.055, "hole_barrier_eV": 1.19, "work_function_of_slab_underside_eV": 5.441, "vacuum_level_change_on_adding_sheet_eV": -0.222, "rigid_work_of_separation_J_per_m2": 3.426, "spacing_between_outer_planes_A": 2.18}, "largest_force_eV_per_A": 0.039, "structure_from_learned_potential": {"cell_A": [[5.642, 5.847, 0.0], [-11.283, 5.847, 0.0], [0.0, 0.0, 29.004]], "symbols": ["Se", "Se", "Pd", "Pd", "Se", "Se", "Se", "Se", "Pd", "Pd", "Se", "Se", "Se", "Se", "Pd", "Pd", "Se", "Se", "Os", "Os", "Os", "Os", "Os", "Os", "Os", "Os", "Os", "Os", "Os", "Os", "Os", "Os", "Os", "Os", "Os", "Os", "Os", "Os", "Os", "Os", "Os", "Os", "Os", "Os", "Os", "Os", "Os", "Os", "Os", "Os", "Os", "Os", "Os", "Os", "Os", "Os", "Os", "Os", "Os", "Os", "Os", "Os", "Os", "Os", "Os", "Os", "Os", "Os", "Os", "Os", "Os", "Os", "Os", "Os", "Os", "Os", "Os", "Os", "Os", "Os", "Os", "Os", "Os", "Os", "Os", "Os", "Os", "Os", "Os", "Os", "Os", "Os", "Os", "Os", "Os", "Os", "Os", "Os", "Os", "Os", "Os", "Os", "Os", "Os", "Os", "Os", "Os", "Os"], "positions_A": [[-5.98, 13.666, 21.943], [-5.578, 16.086, 22.004], [-4.798, 14.776, 19.965], [-1.488, 17.653, 20.267], [-4.067, 18.089, 19.676], [-2.441, 15.398, 20.058], [-1.0, 7.894, 21.62], [0.44, 10.778, 21.322], [0.727, 8.746, 19.991], [4.019, 11.54, 20.764], [1.806, 12.318, 20.081], [3.583, 9.466, 19.608], [-1.272, 13.589, 21.232], [0.051, 16.513, 21.835], [0.888, 14.493, 20.692], [4.109, 17.304, 19.977], [1.534, 17.97, 19.549], [3.164, 15.022, 19.996], [-0.064, -0.009, 17.699], [1.865, 1.971, 17.676], [-0.785, 2.722, 17.687], [-3.491, 3.491, 17.681], [-6.027, 4.293, 17.67], [-8.66, 5.055, 17.695], [3.748, 3.855, 17.684], [1.107, 4.718, 17.721], [-1.538, 5.441, 17.704], [-4.161, 6.248, 17.678], [-6.776, 7.024, 17.648], [3.004, 6.604, 17.671], [0.345, 7.384, 17.664], [-2.276, 8.22, 17.682], [-4.928, 8.943, 17.675], [-1.128, 1.169, 15.58], [0.752, 3.118, 15.58], [-1.88, 3.898, 15.58], [-4.513, 4.677, 15.58], [-7.146, 5.457, 15.58], [-9.779, 6.236, 15.58], [2.633, 5.067, 15.58], [0.0, 5.847, 15.58], [-2.633, 6.626, 15.58], [-5.265, 7.406, 15.58], [-7.898, 8.185, 15.58], [-3.761, 1.949, 15.58], [-0.752, 8.575, 15.58], [-3.385, 9.354, 15.58], [-6.018, 10.134, 15.58], [0.0, 0.0, 13.406], [1.88, 1.949, 13.406], [-0.752, 2.728, 13.406], [-3.385, 3.508, 13.406], [-6.018, 4.288, 13.406], [-8.65, 5.067, 13.406], [3.761, 3.898, 13.406], [1.128, 4.677, 13.406], [-1.504, 5.457, 13.406], [-4.137, 6.236, 13.406], [-6.77, 7.016, 13.406], [3.009, 6.626, 13.406], [0.376, 7.406, 13.406], [-2.257, 8.185, 13.406], [-4.889, 8.965, 13.406], [-1.128, 1.169, 11.254], [0.752, 3.118, 11.254], [-1.88, 3.898, 11.254], [-4.513, 4.677, 11.254], [-7.146, 5.457, 11.254], [-9.779, 6.236, 11.254], [2.633, 5.067, 11.254], [0.0, 5.847, 11.254], [-2.633, 6.626, 11.254], [-5.265, 7.406, 11.254], [-7.898, 8.185, 11.254], [-3.761, 1.949, 11.254], [-0.752, 8.575, 11.254], [-3.385, 9.354, 11.254], [-6.018, 10.134, 11.254], [0.0, 0.0, 9.076], [1.88, 1.949, 9.076], [-0.752, 2.728, 9.076], [-3.385, 3.508, 9.076], [-6.018, 4.288, 9.076], [-8.65, 5.067, 9.076], [3.761, 3.898, 9.076], [1.128, 4.677, 9.076], [-1.504, 5.457, 9.076], [-4.137, 6.236, 9.076], [-6.77, 7.016, 9.076], [3.009, 6.626, 9.076], [0.376, 7.406, 9.076], [-2.257, 8.185, 9.076], [-4.889, 8.965, 9.076], [-1.128, 1.169, 7.0], [0.752, 3.118, 7.0], [-1.88, 3.898, 7.0], [-4.513, 4.677, 7.0], [-7.146, 5.457, 7.0], [-9.779, 6.236, 7.0], [2.633, 5.067, 7.0], [0.0, 5.847, 7.0], [-2.633, 6.626, 7.0], [-5.265, 7.406, 7.0], [-7.898, 8.185, 7.0], [-3.761, 1.949, 7.0], [-0.752, 8.575, 7.0], [-3.385, 9.354, 7.0], [-6.018, 10.134, 7.0]]}, "structure_after_dft": {"cell_A": [[5.642, 5.847, 0.0], [-11.283, 5.847, 0.0], [0.0, 0.0, 29.004]], "symbols": ["Se", "Se", "Pd", "Pd", "Se", "Se", "Se", "Se", "Pd", "Pd", "Se", "Se", "Se", "Se", "Pd", "Pd", "Se", "Se", "Os", "Os", "Os", "Os", "Os", "Os", "Os", "Os", "Os", "Os", "Os", "Os", "Os", "Os", "Os", "Os", "Os", "Os", "Os", "Os", "Os", "Os", "Os", "Os", "Os", "Os", "Os", "Os", "Os", "Os", "Os", "Os", "Os", "Os", "Os", "Os", "Os", "Os", "Os", "Os", "Os", "Os", "Os", "Os", "Os", "Os", "Os", "Os", "Os", "Os", "Os", "Os", "Os", "Os", "Os", "Os", "Os", "Os", "Os", "Os", "Os", "Os", "Os", "Os", "Os", "Os", "Os", "Os", "Os", "Os", "Os", "Os", "Os", "Os", "Os", "Os", "Os", "Os", "Os", "Os", "Os", "Os", "Os", "Os", "Os", "Os", "Os", "Os", "Os", "Os"], "positions_A": [[-5.887, 13.716, 22.018], [-5.546, 16.086, 22.018], [-4.845, 14.782, 19.932], [-1.428, 17.648, 20.146], [-4.055, 18.031, 19.65], [-2.423, 15.395, 20.026], [-0.928, 7.776, 21.574], [0.526, 10.693, 21.372], [0.763, 8.707, 19.986], [4.106, 11.45, 20.572], [1.855, 12.265, 20.05], [3.519, 9.245, 19.731], [-1.216, 13.518, 21.096], [0.084, 16.494, 21.74], [0.934, 14.494, 20.577], [4.277, 17.238, 19.899], [1.46, 17.972, 19.538], [3.206, 15.021, 19.893], [-0.053, -0.007, 17.646], [1.85, 1.975, 17.635], [-0.806, 2.758, 17.645], [-3.437, 3.509, 17.639], [-6.013, 4.285, 17.613], [-8.64, 5.066, 17.674], [3.754, 3.853, 17.638], [1.109, 4.723, 17.666], [-1.532, 5.461, 17.64], [-4.162, 6.255, 17.628], [-6.766, 7.019, 17.611], [3.008, 6.598, 17.618], [0.363, 7.409, 17.612], [-2.265, 8.204, 17.627], [-4.916, 8.943, 17.632], [-1.128, 1.169, 15.56], [0.752, 3.118, 15.56], [-1.88, 3.898, 15.56], [-4.513, 4.677, 15.56], [-7.146, 5.457, 15.56], [-9.779, 6.236, 15.56], [2.633, 5.067, 15.56], [0.0, 5.847, 15.56], [-2.633, 6.626, 15.56], [-5.265, 7.406, 15.56], [-7.898, 8.185, 15.56], [-3.761, 1.949, 15.56], [-0.752, 8.575, 15.56], [-3.385, 9.354, 15.56], [-6.018, 10.134, 15.56], [0.0, 0.0, 13.428], [1.88, 1.949, 13.428], [-0.752, 2.728, 13.428], [-3.385, 3.508, 13.428], [-6.018, 4.288, 13.428], [-8.65, 5.067, 13.428], [3.761, 3.898, 13.428], [1.128, 4.677, 13.428], [-1.504, 5.457, 13.428], [-4.137, 6.236, 13.428], [-6.77, 7.016, 13.428], [3.009, 6.626, 13.428], [0.376, 7.406, 13.428], [-2.257, 8.185, 13.428], [-4.889, 8.965, 13.428], [-1.128, 1.169, 11.248], [0.752, 3.118, 11.248], [-1.88, 3.898, 11.248], [-4.513, 4.677, 11.248], [-7.146, 5.457, 11.248], [-9.779, 6.236, 11.248], [2.633, 5.067, 11.248], [0.0, 5.847, 11.248], [-2.633, 6.626, 11.248], [-5.265, 7.406, 11.248], [-7.898, 8.185, 11.248], [-3.761, 1.949, 11.248], [-0.752, 8.575, 11.248], [-3.385, 9.354, 11.248], [-6.018, 10.134, 11.248], [0.0, 0.0, 9.111], [1.88, 1.949, 9.111], [-0.752, 2.728, 9.111], [-3.385, 3.508, 9.111], [-6.018, 4.288, 9.111], [-8.65, 5.067, 9.111], [3.761, 3.898, 9.111], [1.128, 4.677, 9.111], [-1.504, 5.457, 9.111], [-4.137, 6.236, 9.111], [-6.77, 7.016, 9.111], [3.009, 6.626, 9.111], [0.376, 7.406, 9.111], [-2.257, 8.185, 9.111], [-4.889, 8.965, 9.111], [-1.128, 1.169, 7.053], [0.752, 3.118, 7.053], [-1.88, 3.898, 7.053], [-4.513, 4.677, 7.053], [-7.146, 5.457, 7.053], [-9.779, 6.236, 7.053], [2.633, 5.067, 7.053], [0.0, 5.847, 7.053], [-2.633, 6.626, 7.053], [-5.265, 7.406, 7.053], [-7.898, 8.185, 7.053], [-3.761, 1.949, 7.053], [-0.752, 8.575, 7.053], [-3.385, 9.354, 7.053], [-6.018, 10.134, 7.053]]}}], "notes_on_the_results": {"notes": ["in the first cell, the atoms of the sheet's lowest plane lie from 1.87 to 2.41 Å over the contact's top plane, and the barriers are means over places that differ by up to 0.30 eV", "in the second cell, the atoms of the sheet's lowest plane lie from 1.90 to 2.41 Å over the contact's top plane, and the barriers are means over places that differ by up to 0.43 eV", "a bond in the sheet has changed by over 10%, so the barriers only say where the free sheet's edges would lie"]}, "run_times": ["starting structure from the learned potential PET-MAD, 2 runs (93 to 108 atoms): 88 to 160 s each on 16 vCPUs (AMD EPYC).", "r²SCAN+rVV10 relaxation in our DFT code (93 atoms): 1,351 s on 16 vCPUs (AMD EPYC).", "r²SCAN+rVV10 single point in our DFT code, 2 runs (93 to 108 atoms): 184 to 256 s each on 60 vCPUs (AMD EPYC).", "r²SCAN+rVV10 single points on the whole and its two parts in our DFT code (93 atoms): 344 s on 16 vCPUs (AMD EPYC).", "r²SCAN+rVV10 relaxation in our DFT code (108 atoms): 886 s on 60 vCPUs (AMD EPYC).", "r²SCAN+rVV10 single points on the whole and its two parts in our DFT code (108 atoms): 443 s on 60 vCPUs (AMD EPYC)."]}